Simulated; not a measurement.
{"subject": "Diffusion of one Na adatom on Ta(110)", "series": ["Adatoms on Ta(110), in which the adatom changes", "Na adatoms on metals' bcc (110) faces, in which the substrate's metal changes"], "substrate": "The cell has Ta₆₄ and one adatom, in 11.41 × 11.41 Å at 109°, and is 22.5 Å high. It was cut from the bcc crystal (a = 3.294 Å in r²SCAN+rVV10), with close-packed rows along x, and its lowest 32 atoms are held. The clean slab was relaxed in each semilocal method, also from one random shake, which found nothing lower by over 0.02 eV. No other reconstruction was tried, whatever the real face does.", "method": {"r²SCAN+rVV10": "Plane-wave PAW in the DFT code, with a cutoff of 450 eV (the middle of a smooth one), 3 × 3 k-points centred on Γ, Gaussian smearing of 0.15 eV extrapolated to zero, and a dipole correction. Sites and saddles were run without spin, unless a test of each found a lower magnetic state. Each site and saddle is converged to 0.03 eV/Å on DFT's own forces, and each saddle's DFT curvature along its path is negative or nearly zero, unless a doubt says otherwise. Forces had an SCF tolerance of 1e-6 eV an atom, which is looser than the default. Each energy had the default, and the program's search for lower electronic states.", "PBEsol": "Converged in the same way at its own lattice constant (-0.4%), with a cutoff of 420 eV. Its points began at r²SCAN+rVV10's, and it had no search of its own for other sites or paths.", "RPBE": "Converged in the same way at its own lattice constant (+1.4%), with a cutoff of 420 eV. Its points began at r²SCAN+rVV10's, and it had no search of its own for other sites or paths.", "search": "The learned potential PET-MAD-S v1.6.0 and then PET-OMAD-S v1.0.0, corrected to this case's 15 r²SCAN+rVV10 points, proposed the structures. From 6 unlike places it found 1 site and traced 2 paths between sites, and 5 exchanges with one surface atom, of which DFT followed the lowest if it came within about 0.6 eV of the hops. Every energy here is DFT's, but which sites a saddle joins, and the stability of each point in other directions, rest on that corrected potential. An exchange that DFT didn't follow can still end far below the adatom's lowest site.", "left_out": "The energies have no zero-point or thermal part, and no spin–orbit coupling. The cell is neutral, and the surface has no defects but those named."}, "known_errors": ["Against 87 measured barriers on flat faces, mostly of metals, r²SCAN+rVV10's median error is 26% (0.08 eV), more often too high than too low, which misses our mark of 20%. Between cases that share an adatom or a substrate and differ by over 0.1 eV, it has the right order in 169 of 186 pairs, with a mean error of 47% of the mean difference. The measurements have errors too, and those of different laboratories sometimes differ severalfold. On the 67 that all three have, the median errors are 25% in r²SCAN+rVV10, 26% in PBEsol and 19% in RPBE.", "Against 26 measured adsorption energies of metal atoms, nearly all on metals, r²SCAN+rVV10's median error is 26% (0.53 eV; always guessing the measured median gives 15%), and it binds too strongly in 21. That misses our mark of 10%.", "A harder search from other starts, begun on another potential, was made for 24 random cases of this sort. It changed none of 31 barriers by over 0.03 eV, and 2 more had a value in only one of the searches. Rearranged structures are only met by chance, and it met one over 0.1 eV below the usual search's lowest in 1 of those cases. In one its lowest site was 1.6 eV (20%) higher.", "In 15 random cases on flat metals, two more layers with a finer k-mesh and more vacuum changed barriers by a mean of 0.01 eV (2% of their mean size) and at most 0.03 eV, and adsorption energies by a mean of 0.04 eV (1% or less of their mean size) and at most 0.14 eV. In 1 case the larger cell gave no barrier. In one more the two cells' lowest sites were unlike structures, 2.8 eV apart.", "In 11 random cases on flat metals, a wider cell changed barriers by a mean of 0.01 eV (3% of their mean size) and at most 0.07 eV, and adsorption energies by a mean of 0.04 eV (1% of their mean size) and at most 0.11 eV. In one more the two cells' lowest sites were unlike structures, 1.1 eV apart."], "meanings": "An adsorption energy is from the clean slab and the free atom, and is negative where the atom binds. A barrier for hopping is the highest saddle on the lowest route that was found from the adatom's lowest site to a copy of it, less that site's energy. A structure counts as rearranged, and not as a site, if an atom of the slab has left its place, or if the adatom lies over 2 Å below where it would touch the slab from above (by covalent radii).", "energies_eV": {"barrier for hopping, in the easiest direction": {"r²SCAN+rVV10": 0.025, "PBEsol": 0.034, "RPBE": 0.033}, "adsorption energy": {"r²SCAN+rVV10": -2.429, "PBEsol": -2.282, "RPBE": -2.014}}, "agreement_between_methods": ["The barrier for hopping spans 0.009 eV among these 3 methods, or 29% of their mean size.", "The adsorption energy spans 0.415 eV among these 3 methods, or 19% of their mean size.", "They agree on the sign of each energy that more than one of them gives."], "rates_per_second": {"about": "At 25, 100, 250 and 400 °C, for crossing one copy of that saddle from the site that its barrier counts from, by transition-state theory with no tunnelling or recrossing. The prefactors haven't been checked against measurements, and an error of 0.1 eV in a barrier changes a rate 49-fold at 25 °C and 5.6-fold at 400 °C.", "hopping, in the easiest direction": {"prefactor": "6.2e12, 7.8e12, 1.1e13, 1.4e13 (assumed to be kT/h, so these rates may be tenfold off or more)", "note": "The barrier is under 3 kT from 25 °C in r²SCAN+rVV10, PBEsol and RPBE. The motion is then no longer by separate hops, and the rate is only a scale.", "r²SCAN+rVV10": "2.3e12, 3.6e12, 6.3e12, 9.1e12", "PBEsol": "1.7e12, 2.7e12, 5.1e12, 7.8e12", "RPBE": "1.7e12, 2.8e12, 5.2e12, 7.9e12", "fastest_over_slowest": "1.4, 1.3, 1.2, 1.2"}}, "routes_in_r²SCAN+rVV10": {"barrier for hopping, in the easiest direction": "Routes of this height span the whole plane. On the corrected potential one of them has 1 move, of 2.9 Å, and advances by (2.9, 0.0) Å."}, "sites_and_saddles_in_r²SCAN+rVV10": {"lowest site": {"place": "a long bridge (the lattice's own site)", "nearest_neighbours_A": "2 Ta at 3.33, 2 Ta at 3.69", "height_over_the_clean_slab's_outermost_atom_A": 2.89, "most_displaced_atom_of_the_slab": "Ta, by 0.02 Å", "adatom's_Bader_charge_e": 0.81, "adatom's_Hirshfeld_moment_muB": 0.0, "change_in_the_work_function_eV": -1.12, "atoms_around_the_adatom_A": "Na 0.00 0.00 0.00; Ta -0.95 -1.35 -2.89; Ta 0.96 1.35 -2.89; Ta -1.89 1.33 -2.87; Ta 1.89 -1.33 -2.87; Ta -3.79 -1.35 -2.87; Ta 0.00 4.03 -2.87; Ta 0.00 -4.03 -2.87; Ta 3.80 1.35 -2.87"}, "saddle of the hop": {"energy_over_the_lowest_site_eV": 0.025, "place": "a short bridge", "nearest_neighbours_A": "1 Ta at 3.25, 1 Ta at 3.26", "height_over_the_clean_slab's_outermost_atom_A": 2.9, "most_displaced_atom_of_the_slab": "Ta, by 0.04 Å", "adatom's_Bader_charge_e": 0.81, "adatom's_Hirshfeld_moment_muB": 0.0, "change_in_the_work_function_eV": -1.14, "adatom's_rough_share_of_the_motion_along_the_path": 0.98, "atoms_around_the_adatom_A": "Na 0.00 0.00 0.00; Ta 0.45 -1.33 -2.93; Ta -0.50 1.36 -2.92; Ta 2.33 1.35 -2.87; Ta -2.39 -1.32 -2.87; Ta 3.30 -1.32 -2.88"}}, "clean_surface": {"work_function_eV": {"r²SCAN+rVV10": 4.99, "PBEsol": 4.88, "RPBE": 4.65}, "top_layer's_d_band_centre_from_the_Fermi_level_eV": {"r²SCAN+rVV10": {"Ta": 1.23}}}, "free_atom": {"moment_muB": {"r²SCAN+rVV10": 1.0, "PBEsol": 1.0, "RPBE": 1.0}}, "run_times": ["r²SCAN+rVV10 relaxation of a bulk metal in the DFT code (1 atoms): 12 s on 8 vCPUs (AMD EPYC).", "r²SCAN+rVV10 relaxation of a clean slab (64 atoms): 846 s on 16 vCPUs (AMD EPYC).", "search for sites and paths on the learned potential PET-MAD-S v1.6.0 (65 atoms): 176 s on 8 vCPUs (Intel Xeon).", "r²SCAN+rVV10 single points that steer the search in the DFT code, 3 runs (65 atoms): 13 to 20 s each on one H100.", "search for sites and paths on the learned potential PET-OMAD-S v1.0.0, corrected to the DFT points so far, 3 runs (65 atoms): 62 to 244 s each on 8 vCPUs (AMD EPYC, Intel Xeon).", "r²SCAN+rVV10 points that settle a minimum, and its search for lower states, in the DFT code (65 atoms): 56 s on one H100.", "r²SCAN+rVV10 points that settle a saddle, and its search for lower states, in the DFT code (65 atoms): 73 s on one H100.", "r²SCAN+rVV10 single point of a clean slab, with the search for lower states, in the DFT code (64 atoms): 767 s on 16 vCPUs (AMD EPYC).", "r²SCAN+rVV10 states of a free atom in the DFT code (1 atoms): 26 s on 8 vCPUs (AMD EPYC).", "r²SCAN+rVV10 single points for the adatom's vibrations in the DFT code, 2 runs (65 atoms): 35 s each on one H100.", "PBEsol relaxation of a bulk metal in the DFT code (1 atoms): 8 s on 8 vCPUs (AMD EPYC).", "PBEsol relaxation of a clean slab, 2 runs (64 atoms): 30 to 420 s each on 16 vCPUs (AMD EPYC).", "PBEsol single point of a clean slab, with the search for lower states, in the DFT code (64 atoms): 391 s on 16 vCPUs (AMD EPYC).", "PBEsol states of a free atom in the DFT code (1 atoms): 9 s on 8 vCPUs (AMD EPYC).", "PBEsol points that settle a minimum, and its search for lower states, in the DFT code (65 atoms): 33 s on one H100.", "PBEsol points that settle a saddle, and its search for lower states, in the DFT code (65 atoms): 41 s on one H100.", "RPBE relaxation of a bulk metal in the DFT code (1 atoms): 9 s on 8 vCPUs (AMD EPYC).", "RPBE relaxation of a clean slab, 2 runs (64 atoms): 38 to 529 s each on 16 vCPUs (AMD EPYC).", "RPBE single point of a clean slab, with the search for lower states, in the DFT code (64 atoms): 413 s on 16 vCPUs (AMD EPYC).", "RPBE states of a free atom in the DFT code (1 atoms): 10 s on 8 vCPUs (AMD EPYC).", "RPBE points that settle a minimum, and its search for lower states, in the DFT code (65 atoms): 49 s on one H100.", "RPBE points that settle a saddle, and its search for lower states, in the DFT code (65 atoms): 46 s on one H100."]}